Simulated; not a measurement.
{"formula": "Sr3Au4Zn2Al2", "space_group": "P-3m1", "property": "Mössbauer parameters", "of": {"nucleus": "197Au"}, "method": {"name": "r²SCAN", "program": "dft", "known_error": "Those of linear gold(I) were 11 to 38% too small, and those of square-planar gold(III) up to 1.9 mm/s off, most of all where the measured one is near zero."}, "notes": ["Spin–orbit coupling is left out, which can move the gradients at and beside Au. In our tests it moved some heavy elements' by next to nothing, and Bi's in Bi₂Se₃ by over half.", "The line was fitted to shifts from −1.47 to +2.45 mm/s, so one outside that range may be further off."], "caution": "Some of these results are doubtful; see the notes after them.", "structure": {"cell": {"a": 4.458, "c": 15.753}, "sites": [["Sr", "1a", 0, 0, 0], ["Sr", "2c", 0, 0, 0.2765], ["Au", "2d", "1/3", "2/3", 0.1344], ["Au", "2d", "1/3", "2/3", 0.5966], ["Zn", "2d", "1/3", "2/3", 0.8612], ["Al", "2d", "1/3", "2/3", 0.4362]], "relaxed_in": "r²SCAN", "starting_structure": "a calculated one from the Alexandria database"}, "values": {"sites": {"Au1": {"isomer_shift_mm_per_s": null, "quadrupole_splitting_mm_per_s": 2.86, "Vzz_1e21_V_per_m2": 27.0, "asymmetry": 0, "Vzz_axis": "along c"}, "Au2": {"isomer_shift_mm_per_s": null, "quadrupole_splitting_mm_per_s": 1.12, "Vzz_1e21_V_per_m2": 10.6, "asymmetry": 0, "Vzz_axis": "along c (towards a neighbouring Al)"}}}, "ground_state": {"method": "r²SCAN", "program": "dft", "energy_above_hull_meV_per_atom": 76, "magnetic_order": "none"}, "notes_on_the_results": {"notes": ["The parameters are for atoms at rest. Velocities are for the γ ray of 77.3 keV. The splitting has the sign of eQVzz, for the ground level's tabulated quadrupole moment Q of +547 mb (Stone, IAEA, INDC(NDS)-0833, 2021). A site's number counts its element's sites in the structure's order.", "At Au1 the isomer shift comes out as +6.04 mm/s.", "At Au2 the isomer shift comes out as +6.62 mm/s.", "At Au2, a coarser mesh of k-points changes the quadrupole splitting by 0.27 mm/s.", "By Löwdin's projections in the DFT code, Au1's d orbitals hold 9.73 electrons, and dxy + dx²−y² − (dxz + dyz)/2 − dz² is −0.01, with z along the axis of Vzz; Au2's d orbitals hold 9.61 electrons, and dxy + dx²−y² − (dxz + dyz)/2 − dz² is +0.01, with z along the axis of Vzz. These counts move charge from anions to cations, so they compare only between sites with like neighbours, and to about 0.03 electron. A positive imbalance makes Vzz more positive, but uneven p orbitals, which aren't counted, often outweigh it.", "The isomer shift is against a source in Pt, from the density at the nucleus by a straight line that is fitted to the measured shifts of 12 sites. It misses those by nearly a fifth of their range, so the shift isn't given as a value."]}, "run_times": {"this_property": ["r²SCAN single point with electric field gradients (11 atoms, 784 k-points): 38 s on 4 vCPUs (Intel Xeon).", "r²SCAN single point with electric field gradients on a coarser k-mesh as a check (11 atoms, 450 k-points): 62 s on 4 vCPUs (Intel Xeon).", "r²SCAN single point (11 atoms, 450 k-points): 44 s on 4 vCPUs (AMD EPYC).", "Together these used 9.6 vCPU-minutes."]}}